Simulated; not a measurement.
{"formula": "Sr2Mg2Bi3", "space_group": "C2/m", "property": "orbital make-up of the electronic states", "method": {"name": "r²SCAN+rVV10, with Löwdin's projections of the states", "program": "our DFT code", "known_error": "In our tests on 61 crystals, our DFT code and VASP agreed within 0.05 eV on a centre and 1 point on a share nine times in ten, but another choice of orbitals often changes a share by 10 to 60% of itself, and typically moves a centre by 0.1 eV, or by 0.3 for an early metal's d and 0.7 for a metal's p."}, "notes": ["Our DFT code projects the states on free atoms' orbitals, made orthogonal by Löwdin's method, and our own script averages over energy, so counts and shares are approximate.", "A shell's centre is the mean energy of the middle 80% of its filled states, over all its element's atoms, and its marks are the means around their 10% and 90% points. Its count includes its share of the bonds, so a formally empty shell has one too.", "Energies are from the valence-band top, and states are counted down to −17 eV. A shell may have gaps between its marks, so its centre is a mean and needn't be a level. Weight in a distant band can pull a mark far out, and the centre too.", "The shares of the highest filled and the lowest empty state are means over any states that are degenerate with them. Those within 0.3 eV can differ, since a flatter band nearby can outweigh that state.", "The rest of the states lies in shells that aren't named, such as most elements' outer s, or in no orbital, as between the atoms. Most metals' empty p shells aren't projected on, so their neighbours' counts and shares take in part of that weight.", "The empty d shell of Sr is projected on for the shares, and not for the counts.", "The d shell of Sr is wide enough to take in part of the neighbours' states, so its weight in the filled states can be too high.", "These states are calculated without spin–orbit coupling, which would split Bi 6p, and could mix or swap the make-up of the band edges.", "The remaining notes are on the crystal's structure and ground state.", "The ground state's two gaps alone don't show whether spin–orbit coupling has inverted the bands.", "Without spin–orbit coupling, the gap in r²SCAN+rVV10 of a compound of Pb, Bi or Po can be far wider than the real one, as it is in PbTe and Bi₂Te₃.", "With spin–orbit coupling a gap in r²SCAN+rVV10 is usually too narrow, unless the bands are inverted, so it needn't be nearer the real one than the gap without."], "values": {"filled_shells": {"Bi 6s": {"electrons_per_atom": 1.8, "centre_eV": -10.64, "lower_mark_eV": -11.4, "upper_mark_eV": -9.0}, "Bi 6p": {"electrons_per_atom": 4.7, "centre_eV": -2.06, "lower_mark_eV": -3.8, "upper_mark_eV": -0.8}}, "shares_within_0.3_eV_of_the_valence_band_top_percent": {"Bi 6p": 82, "Sr 4d": 15, "the rest": 3}, "shares_within_0.3_eV_of_the_conduction_band_bottom_percent": {"Bi 6p": 48, "Sr 4d": 30, "Bi 6s": 6, "the rest": 16}, "shares_of_the_highest_filled_state_percent": {"Bi 6p": 86, "Sr 4d": 11, "the rest": 3}, "shares_of_the_lowest_empty_state_percent": {"Bi 6p": 36, "Sr 4d": 27, "Bi 6s": 11, "the rest": 26}}, "structure": {"cell": {"a": 17.632, "b": 4.819, "c": 13.304, "beta": 125.75}, "sites": [["Sr", "4i", 0.1046, 0, 0.4544], ["Sr", "4i", 0.2348, 0, 0.8332], ["Mg", "4i", 0.0854, 0, 0.1576], ["Mg", "4i", 0.4587, 0, 0.1839], ["Bi", "4i", 0.1217, 0, 0.9691], ["Bi", "4i", 0.3408, 0, 0.6847], ["Bi", "4i", 0.4122, 0, 0.3682]], "relaxed_in": "r²SCAN+rVV10", "starting_structure": "a calculated one from the Alexandria database"}, "ground_state": {"method": "r²SCAN+rVV10", "program": "our DFT code", "energy_above_hull_meV_per_atom": 14, "magnetic_order": "none"}, "run_times": {"this_property": ["Our DFT code, r²SCAN+rVV10 single point with density of states, 2 runs (14 atoms, 7×7×7 k-mesh, 12×12×12 k-mesh for the density of states): 2.4 to 2.5 min each on 16 vCPUs (AMD EPYC).", "Of these, the runs added for the analysis of the shells (methods run: r²SCAN+rVV10) used 39 vCPU-minutes.", "Of these, the runs added for the analysis of the band edges (methods run: r²SCAN+rVV10) used 39 vCPU-minutes.", "A calculation may also rest on runs that weren't added for it."]}}